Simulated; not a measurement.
{"formula": "MgZrIr2", "space_group": "P4/mmm", "property": "Mössbauer parameters", "of": {"nucleus": "193Ir"}, "method": {"name": "r²SCAN", "program": "dft", "known_error": "These runs use's own PAW data, which differ from the ground state's."}, "notes": ["Spin–orbit coupling is left out, which can move the gradients at and beside Ir. In our tests it moved some heavy elements' by next to nothing, and Bi's in Bi₂Se₃ by over half."], "values": {"sites": {"Ir": {"isomer_shift_mm_per_s": 0.57, "quadrupole_splitting_mm_per_s": 2.38, "Vzz_1e21_V_per_m2": 14.7, "asymmetry": 0.57, "Vzz_axis": "along c"}}}, "structure": {"cell": {"a": 4.405, "c": 3.349}, "sites": [["Mg", "1a", 0, 0, 0], ["Zr", "1c", 0.5, 0.5, 0], ["Ir", "2e", 0, 0.5, 0.5]], "relaxed_in": "r²SCAN", "starting_structure": "a calculated one from the Open Quantum Materials Database"}, "ground_state": {"method": "r²SCAN", "program": "dft", "energy_above_hull_meV_per_atom": 38, "magnetic_order": "none"}, "notes_on_the_results": {"notes": ["The parameters are for atoms at rest. Velocities are for the γ ray of 73 keV. The splitting has the sign of eQVzz, for the ground level's tabulated quadrupole moment Q of +751 mb (Stone, IAEA, INDC(NDS)-0833, 2021).", "By Löwdin's projections in the DFT code, Ir's d orbitals hold 8.25 electrons, and dxy + dx²−y² − (dxz + dyz)/2 − dz² is −0.06, with z along the axis of Vzz. These counts move charge from anions to cations, so they compare only between sites with like neighbours, and to about 0.03 electron. A positive imbalance makes Vzz more positive, but uneven p orbitals, which aren't counted, often outweigh it.", "The isomer shift is against Ir metal, from the density at the nucleus by a straight line that is fitted to the measured shifts of 7 sites. So few sites make the known error itself unsure, and five of them are complex ions, which we calculated in salts of our own choice.", "The remaining notes are on the crystal's structure and ground state.", "The crystal lies 38 meV per atom above another structure of this formula, one from the Materials Project in space group Fm-3m."]}, "run_times": {"this_property": ["r²SCAN single point with electric field gradients (4 atoms, 14,904 k-points): 34 s on 4 vCPUs (AMD EPYC).", "r²SCAN single point with electric field gradients on a coarser k-mesh as a check (4 atoms, 5,746 k-points): 27 s on 4 vCPUs (Intel Xeon).", "r²SCAN single point (4 atoms, 3,146 k-points): 22 s on 4 vCPUs (AMD EPYC).", "Together these used 5.5 vCPU-minutes."]}}